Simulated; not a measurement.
{"formula": "RuRhP", "space_group": "Pnma", "property": "Bader charges", "method": {"name": "r²SCAN, with Bader's analysis of the density", "program": "our DFT code", "known_error": "In our tests on over 100 crystals, our DFT code's and VASP's mean charges of an element differed by 0.01 e in the median, and by about 0.3 e at most, in perchlorates, where our DFT code's match a calculation with all the electrons."}, "notes": ["A Bader charge is not an oxidation state: in a salt it's usually smaller, and in an alloy it also counts how the atoms share the space.", "Our own script averages the atoms' charges, and gives any maximum of the density on a bond between two like atoms of a non-metal or metalloid to those atoms.", "Electrons between the atoms, as in an electride, count as an atom's unless the density has a maximum there."], "values": {"mean_charges_e": {"Ru": 0.06, "Rh": 0.02, "P": -0.08}, "mean_basin_volumes_Å3": {"Ru": 13.5, "Rh": 14.5, "P": 11.8}}, "structure": {"cell": {"a": 6.103, "b": 3.855, "c": 6.769}, "sites": [["Ru", "4c", 0.1443, 0.25, 0.0698], ["Rh", "4c", 0.0429, 0.25, 0.6581], ["P", "4c", 0.2696, 0.25, 0.384]], "relaxed_in": "r²SCAN", "starting_structure": "a calculated one from the Alexandria database"}, "ground_state": {"method": "r²SCAN", "program": "our DFT code", "energy_above_hull_meV_per_atom": 88, "magnetic_order": "none"}, "run_times": {"this_property": ["Our DFT code, r²SCAN single point with Bader charges (12 atoms, 540 k-points): 69 s on 4 vCPUs (Intel Xeon)."]}}